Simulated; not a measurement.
{"material": "Fm-3m Ir(100) on Pm-3m YPd₃(100)", "family": "joints between two conductors", "design": {"substrate": "YPd3", "film": "Ir", "fit": 1}, "method": "One abrupt interface between two stoichiometric slabs in vacuum, at 0 K, with the film strained to the substrate. Indices are on the axes of each space group's standard setting. Each crystal was relaxed beforehand in r²SCAN+rVV10 in VASP. The learned potential PET-MAD ranked its faces and endings, and with D3 chose the arrangement, and but for magnetic metals and some other magnets set the film's thinning and inner displacements and each slab's far face, which DFT holds as they are. r²SCAN+rVV10 in our DFT code (PAW, 480 eV, dipole correction) relaxed up to 6 Å on each side of the interface, and the same atoms of each slab alone, for up to three pairs of endings. The values are those of the pair with the highest work of separation less the cost of its two cuts, which is the potential's less what the bare slabs gain in DFT.", "check_against_measurements": {"summary": "The works were compared with published values for 30 pairs. The 6 pairs of solid elements, whose values rest on estimated surface energies, were 0.27 J/m² off (root mean square), but the 24 of a metal on a carbide, nitride or boride, mostly measured as liquid drops and then raised by 28% (the median by which the solid metals' calculated surface energies exceed their liquids' measured surface tensions), were 1.3 J/m² too high on average, and their differences hardly beat predicting none (1.15 against 1.26 J/m²). The work functions of 41 faces, nearly all of elements, were 0.31 eV off, and 0.11 eV too low on average. Works between other compounds, and the distance, are unchecked. About a fifth of the library was added after this comparison: most of its magnets, ordered alloys and semimetals, every crystal of over 24 atoms, and those with Pr, Nd or a noble gas.", "properties": {"work of separation": {"bar": "missed, with an error in a change of 1.18 J/m², against a bar of 0.45 and 1.44 for predicting no change", "least_change_taken_as_resolved": "1.45 J/m²"}, "contact potential": {"bar": "missed, with an error in a change of 0.41 eV, against a bar of 0.30 and 0.82 for predicting no change", "least_change_taken_as_resolved": "0.45 eV"}}}, "warnings": ["Nothing tests whether the two crystals would react, or whether this interface could be grown. Other faces, endings or oxygen contents can give very different values."], "substrate": {"formula": "YPd3", "space_group": "Pm-3m", "lattice_lengths_A": [4.083, 4.083, 4.083], "face": "(100)", "cells_in_the_ending": 1, "outer_planes_before_relaxing": "YPd, Pd₂ at 2.0 Å", "bare_work_function_eV": 3.66}, "film": {"formula": "Ir", "space_group": "Fm-3m", "lattice_lengths_A": [3.833, 3.833, 3.833], "face": "(100)", "cells_in_the_ending": 1, "outer_planes_before_relaxing": "Ir, Ir at 1.9 Å", "note": "The lattice lengths are the unstrained crystal's, and the bare levels the strained film's.", "bare_work_function_eV": 5.71}, "fit": "9 cells of Ir(100) on 4 of YPd₃(100), with [01-1] along [010], in 66.7 Å² and 111 atoms; the film is strained by +0.4% and +0.4% in the plane and −0.3% along its normal", "values": {"work_of_separation_J_per_m2": 4.2, "shortest_distance_across_A": 2.63, "contact_potential_eV": 2.05}, "standard_errors": {}, "definitions": {"work_of_separation_J_per_m2": "The energy to part the interface into two relaxed slabs, with the film still strained.", "shortest_distance_across_A": "The shortest distance between an atom of the substrate and one of the film.", "contact_potential_eV": "The film's work function less the substrate's, on the bare faces that join."}, "search": ["the learned potential PET-MAD, with D3's dispersion, relaxed 32 placings of 2 pairs of endings, and has a work of separation of 4.28 J/m² for this one", "YPd₃ ends, before relaxing and in one cell of its face, in YPd, Pd₂ at 2.0 Å"], "other_endings": ["in the same DFT with YPd₃ ending in Pd₂, YPd at 2.0 Å, which ranks 0.15 J/m² behind: contact potential +0.89 eV and work of separation 4.09 J/m² (its joined cell's furthest atom, of Pd, moved 1.97 Å; less sure, for a rearranged joined cell)"], "bonding": "shortest distance across 2.63 Å (Ir–Pd, the film's atom first); contacts within 1.17 times their covalent radii and 0.7 Å of both atoms' shortest: Ir–Pd 13.5 per nm² at 2.63–2.92 Å, Ir–Y 18.0 per nm² at 2.72–3.18 Å", "structure": {"cell_A": [[8.166, 0.0, 0.0], [0.0, 8.166, 0.0], [0.0, 0.0, 38.4]], "symbols": "Pd Pd Y Pd Pd Pd Y Pd Pd Pd Y Pd Pd Pd Y Pd Pd Pd Y Pd Pd Pd Y Pd Pd Pd Y Pd Pd Pd Y Pd Pd Pd Y Pd Pd Pd Y Pd Pd Pd Y Pd Pd Pd Y Pd Ir Ir Ir Ir Ir Ir Ir Ir Ir Ir Ir Ir Ir Ir Ir Ir Ir Ir Ir Ir Ir Ir Ir Ir Ir Ir Ir Ir Ir Ir Ir Ir Ir Ir Ir Ir Ir Ir Ir Ir Ir Ir Ir Ir Ir Ir Ir Ir Ir Ir Ir Ir Ir Ir Ir Ir Ir Ir Ir Ir Ir Ir Ir", "substrate_atoms": 48, "positions_from_the_learned_potential_A": [[8.16, 2.04, 7.28], [2.04, 0.0, 7.28], [0.0, 0.0, 9.23], [2.04, 2.04, 9.26], [8.17, 2.04, 11.29], [2.04, 0.0, 11.29], [0.02, 0.02, 13.3], [2.04, 2.04, 13.34], [0.05, 2.04, 15.41], [2.04, 0.04, 15.4], [8.08, 8.08, 17.4], [2.04, 2.04, 17.67], [8.16, 6.13, 7.28], [2.04, 4.09, 7.28], [0.0, 4.09, 9.23], [2.04, 6.13, 9.26], [8.17, 6.13, 11.29], [2.04, 4.08, 11.29], [0.02, 4.06, 13.3], [2.04, 6.12, 13.29], [0.07, 6.12, 15.27], [2.04, 4.03, 15.41], [8.07, 4.17, 17.41], [2.04, 6.12, 17.3], [4.08, 2.04, 7.28], [6.12, 0.0, 7.28], [4.08, 0.0, 9.23], [6.12, 2.04, 9.26], [4.08, 2.04, 11.29], [6.12, 0.0, 11.29], [4.07, 0.02, 13.3], [6.12, 2.05, 13.29], [4.04, 2.04, 15.41], [6.13, 0.07, 15.27], [4.17, 8.08, 17.4], [6.12, 2.04, 17.3], [4.08, 6.13, 7.28], [6.12, 4.09, 7.28], [4.08, 4.09, 9.23], [6.12, 6.13, 9.26], [4.08, 6.13, 11.29], [6.12, 4.08, 11.29], [4.06, 4.07, 13.3], [6.13, 6.12, 13.32], [4.01, 6.12, 15.27], [6.12, 4.01, 15.28], [4.17, 4.17, 17.41], [6.13, 6.13, 16.99], [0.67, 6.11, 31.12], [2.03, 4.75, 29.3], [0.67, 6.11, 27.38], [2.03, 4.75, 25.45], [0.66, 6.11, 23.54], [2.03, 4.77, 21.64], [0.7, 6.11, 19.7], [3.4, 6.11, 31.12], [4.75, 4.75, 29.3], [3.39, 6.11, 27.38], [4.75, 4.75, 25.45], [3.4, 6.11, 23.54], [4.78, 4.78, 21.54], [3.36, 6.11, 19.7], [6.12, 6.11, 31.12], [7.48, 4.75, 29.3], [6.11, 6.11, 27.38], [7.47, 4.75, 25.45], [6.11, 6.11, 23.55], [7.45, 4.78, 21.54], [6.11, 6.11, 19.6], [0.67, 3.39, 31.12], [2.03, 2.03, 29.3], [0.67, 3.39, 27.38], [2.03, 2.03, 25.45], [0.65, 3.41, 23.54], [2.03, 2.03, 21.75], [0.7, 3.35, 19.87], [3.4, 3.39, 31.12], [4.75, 2.03, 29.3], [3.39, 3.39, 27.38], [4.75, 2.03, 25.45], [3.41, 3.41, 23.54], [4.78, 2.03, 21.63], [3.36, 3.35, 19.87], [6.12, 3.39, 31.12], [7.48, 2.03, 29.3], [6.11, 3.39, 27.38], [7.47, 2.03, 25.45], [6.11, 3.4, 23.54], [7.45, 2.03, 21.64], [6.12, 3.36, 19.7], [0.67, 0.66, 31.12], [2.03, 7.47, 29.3], [0.67, 0.67, 27.38], [2.03, 7.47, 25.45], [0.65, 0.65, 23.54], [2.03, 7.45, 21.64], [0.7, 0.7, 19.88], [3.4, 0.66, 31.12], [4.75, 7.47, 29.3], [3.39, 0.67, 27.38], [4.75, 7.47, 25.45], [3.41, 0.65, 23.55], [4.78, 7.44, 21.54], [3.36, 0.7, 19.87], [6.12, 0.66, 31.12], [7.48, 7.47, 29.3], [6.11, 0.67, 27.38], [7.47, 7.47, 25.45], [6.11, 0.66, 23.54], [7.45, 7.44, 21.54], [6.12, 0.7, 19.7]], "relaxed_positions_A": [[8.16, 2.04, 7.28], [2.04, 0.0, 7.28], [0.0, 0.0, 9.23], [2.04, 2.04, 9.26], [8.17, 2.04, 11.29], [2.04, 0.0, 11.29], [0.01, 0.02, 13.3], [2.04, 2.04, 13.31], [0.04, 2.04, 15.39], [2.04, 0.04, 15.39], [8.1, 8.1, 17.36], [2.04, 2.04, 17.65], [8.16, 6.13, 7.28], [2.04, 4.09, 7.28], [0.0, 4.09, 9.23], [2.04, 6.13, 9.26], [8.17, 6.13, 11.29], [2.04, 4.08, 11.29], [0.01, 4.07, 13.3], [2.04, 6.12, 13.28], [0.06, 6.12, 15.29], [2.04, 4.04, 15.39], [8.1, 4.14, 17.37], [2.04, 6.12, 17.34], [4.08, 2.04, 7.28], [6.12, 0.0, 7.28], [4.08, 0.0, 9.23], [6.12, 2.04, 9.26], [4.08, 2.04, 11.29], [6.12, 0.0, 11.29], [4.07, 0.02, 13.3], [6.12, 2.04, 13.28], [4.04, 2.04, 15.39], [6.12, 0.06, 15.29], [4.14, 8.1, 17.37], [6.12, 2.04, 17.34], [4.08, 6.13, 7.28], [6.12, 4.09, 7.28], [4.08, 4.09, 9.23], [6.12, 6.13, 9.26], [4.08, 6.13, 11.29], [6.12, 4.08, 11.29], [4.07, 4.07, 13.3], [6.12, 6.12, 13.31], [4.02, 6.12, 15.29], [6.12, 4.02, 15.29], [4.14, 4.15, 17.37], [6.12, 6.13, 17.05], [0.68, 6.11, 31.14], [2.04, 4.75, 29.33], [0.67, 6.11, 27.41], [2.03, 4.75, 25.48], [0.66, 6.11, 23.56], [2.03, 4.77, 21.64], [0.68, 6.11, 19.73], [3.4, 6.11, 31.14], [4.76, 4.75, 29.33], [3.4, 6.11, 27.41], [4.76, 4.75, 25.48], [3.4, 6.11, 23.56], [4.77, 4.77, 21.58], [3.39, 6.11, 19.73], [6.12, 6.11, 31.14], [7.48, 4.75, 29.33], [6.12, 6.11, 27.41], [7.48, 4.75, 25.48], [6.12, 6.11, 23.56], [7.46, 4.77, 21.58], [6.12, 6.11, 19.69], [0.68, 3.39, 31.14], [2.04, 2.03, 29.33], [0.67, 3.39, 27.41], [2.03, 2.03, 25.48], [0.66, 3.41, 23.56], [2.03, 2.03, 21.73], [0.7, 3.37, 19.86], [3.4, 3.39, 31.14], [4.76, 2.03, 29.33], [3.4, 3.39, 27.41], [4.76, 2.03, 25.48], [3.41, 3.41, 23.56], [4.77, 2.03, 21.64], [3.37, 3.37, 19.86], [6.12, 3.39, 31.14], [7.48, 2.03, 29.33], [6.12, 3.39, 27.41], [7.48, 2.03, 25.48], [6.12, 3.4, 23.56], [7.46, 2.03, 21.64], [6.12, 3.39, 19.73], [0.68, 0.66, 31.14], [2.04, 7.47, 29.33], [0.67, 0.67, 27.41], [2.03, 7.48, 25.48], [0.66, 0.66, 23.56], [2.03, 7.46, 21.64], [0.7, 0.69, 19.86], [3.4, 0.66, 31.14], [4.76, 7.47, 29.33], [3.4, 0.67, 27.41], [4.76, 7.48, 25.48], [3.41, 0.66, 23.56], [4.77, 7.46, 21.58], [3.37, 0.69, 19.86], [6.12, 0.66, 31.14], [7.48, 7.47, 29.33], [6.12, 0.67, 27.41], [7.48, 7.48, 25.48], [6.12, 0.66, 23.56], [7.46, 7.46, 21.58], [6.12, 0.67, 19.73]], "largest_force_eV_per_A": 0.062}, "run_times": ["structure search with the learned potential PET-MAD and D3 (111 atoms): 140 s on 16 vCPUs (Intel Xeon).", "r²SCAN+rVV10 relaxation of a slab in our DFT code, 5 runs (48 to 111 atoms): 41 to 786 s each on 16 vCPUs (AMD EPYC, Intel Xeon).", "r²SCAN+rVV10 single point of a slab in our DFT code, 5 runs (48 to 111 atoms): 27 to 495 s each on 16 vCPUs (AMD EPYC, Intel Xeon)."]}